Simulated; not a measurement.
{"formula": "ScRhF6", "space_group": "R-3", "property": "point defect", "of": {"defect": "Sc on Rh's site"}, "method": {"name": "r²SCAN supercell at one k-point, searched from several starting structures in PBEsol, corrected for its size, and set against HSE06's band edges", "program": "VASP 6.6.1, with our DFT code for the band edges and the permittivity, and pydefect 0.10.1 for the correction", "known_error": "This sort of defect wasn't checked systematically, but donors' levels deeper than 0.1 eV were 0.4 eV from measured ones on average, and anion vacancies' 0.6 eV; formation energies were 0.5 eV off for Schottky and Frenkel pairs, nearly all in halides, and a like calculation of neutral oxygen vacancies was 0.8 eV off."}, "notes": ["Charges from +2 to −2 were calculated, in a supercell of 64 atoms whose images lie 10.2 Å apart. There, at one k-point, VASP relaxed twelve defect structures with PBEsol, and then, with r²SCAN, the best at each charge that the defect held. A relaxation stops, often at its first step in the second functional, once it is predicted to gain under 4 meV more in the first or 8 meV in the second, and that gain is counted. One that runs out of steps may have up to 50 meV left. The size correction (after Kumagai and Oba) uses a static permittivity of 6.0 to 6.7 by axis.", "An electron that might trap itself beside it wasn't sought. Only the nearest neighbours are listed, so longer bonds may be left out.", "The remaining notes are on the crystal's structure and ground state.", "In our tests on compounds of Rh, Ir, Pd, Pt or Au with oxygen or a halogen, the gap in r²SCAN was typically 30 to 50% narrower than HSE06's, which may itself be too wide."], "caution": "Some of these results are doubtful; see the notes after them.", "structure": {"cell": {"a": 5.121, "c": 13.945}, "sites": [["Sc", "3a", 0, 0, 0], ["Rh", "3b", 0, 0, 0.5], ["F", "18f", 0.0053, 0.3712, 0.2494]], "relaxed_in": "r²SCAN", "starting_structure": "a calculated one, made by putting other elements into a structure from the Materials Project or the Crystallography Open Database and relaxing it with the learned potential PET-OMat"}, "values": {"stable_charges": null, "transition_levels": null, "formation_energy_with_fermi_level_at_valence_band_top_eV": null, "formation_energy_with_fermi_level_in_mid_gap_eV": null}, "ground_state": {"method": "r²SCAN", "program": "our DFT code", "energy_above_hull_meV_per_atom": 22, "magnetic_order": "none"}, "notes_on_the_results": {"notes": ["The band edges are HSE06's, by our DFT code, 4.3 eV apart. Aligned by the mean electrostatic potential, HSE06's valence-band top lies 1.22 eV below r²SCAN's, and its conduction-band bottom 0.75 eV above r²SCAN's, whose gap is 2.35 eV with the supercell's settings. Unless it is said below, a deep level stays put while those edges move, so its depth changes by that edge's shift.", "The defect's levels aren't settled, since at a charge of +2 and −2 a run didn't finish or didn't settle.", "The study goes on without counting those runs of the defect, so none of the numbers below is settled. That leaves no calculated state at a charge of +2 and −2, though one there may be stable. It may lie far lower, so any formation energy below may be far too high, and any charge beyond those that were calculated is a guess. As the Fermi level rises through the gap, the defect's charge goes from +1 to 0. (+1/0) lies 1.07 eV above the valence-band top and 3.25 eV below the conduction-band bottom: its hole traps itself on a single Rh (one with 6 F neighbours). That comes from the closed shell's own orbital, counted from the band edge, which avoids the self-interaction that spreads such a carrier. This level moves with that edge, so HSE06's shift is no part of its depth. This study doesn't try the perfect crystal, which may trap a hole as deeply by itself.", "At a charge of 0, it has 6 F at 2.02 Å, where Rh had 6 F at 1.97 Å. At a charge of +1 the defect has the trapped hole. 78% of its orbital is on one Rh. The Rh's 6 bonds to F, of 1.98 Å, shorten by between 0.03 and 0.08 Å.", "Formation energy, not settled: −0.14 eV with the Fermi level in mid-gap (−1.21 eV at the valence-band top and −0.14 eV at the conduction-band bottom), under the conditions of growth that favour the defect most, with chemical potentials, counted from the elements at 0 K, of −9.78 eV for Sc and 0.00 eV for Rh, in equilibrium with solid ScF₃ from the Materials Project. Where the energy is below zero, the defect would form until it had moved the Fermi level. These energies put the crystal 22 meV per atom above its competing phases, which is within the functional's error, so the chemical potentials are those at which those phases coexist.", "At a charge of +1 the defect can capture an electron from the conduction-band bottom, which frees 3.25 eV. Its luminescence isn't settled, since its levels aren't, so these numbers are only for information. The atoms then move, by 1.5 amu^½ Å in mass-weighted distance, and give 1.00 eV to phonons, so the emission peaks at 2.25 eV. Of that relaxation, 0.34 eV is the correction for the cell's size, mostly for the ions' polarisation beyond it. The motion and its forces are only those within the cell. By the forces that set off that motion, the phonons' mean energy is 74 meV, and so the Huang–Rhys factor is 14. That makes the band 0.64 eV wide at half its height in the cold, and 0.68 eV at 300 K. The two states' parabolas cross 1.3 eV up, which is the classical barrier to capture without light. Any error in HSE06's gap passes into these energies.", "At a charge of +2 and −2 at least one starting structure didn't settle, or rearranged the whole cell, and is left out. Where Sc has a partly filled d or f shell, its levels are less sure, since r²SCAN misplaces such a shell."]}, "run_times": {"this_property": ["Our DFT code, r²SCAN single point (8 atoms, 98 k-points): 6 s on 4 vCPUs (Intel Xeon).", "Our DFT code, HSE06 single point with band energies (8 atoms, 98 k-points, bands at 3 k-points): 28 s on 16 vCPUs (Intel Xeon).", "Our DFT code, r²SCAN single point with band energies (8 atoms, 6×6×6 k-mesh, bands at 4 k-points): 6 s on 4 vCPUs (Intel Xeon).", "Our DFT code, r²SCAN DFPT Γ-point phonons, permittivity and Born charges with their ground state (8 atoms, 162 k-points, 648-point k-mesh for the field's response in a reduced basis): 2.9 min on 16 vCPUs (Intel Xeon).", "pydefect, finite-size charge corrections, 12 runs: 2 to 3 s each on 4 vCPUs (AMD EPYC), summing to 27 s.", "Its runs, timed or not, include those on the perfect crystal, and any on an element, but not those behind its hull of competing phases."]}}